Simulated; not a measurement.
{"formula": "SrZnSnSe4", "space_group": "Ama2", "property": "Mössbauer parameters", "of": {"nucleus": "119Sn"}, "method": {"name": "r²SCAN+rVV10", "program": "dft", "known_error": "In our tests its isomer shifts missed 27 measured ones by 0.12 mm/s on average, and its splittings were typically a quarter off, and too large for tin(II)."}, "notes": ["The parameters are for atoms at rest. Velocities are for the γ ray of 23.87 keV. The splitting has the sign of eQVzz, for the excited level's tabulated quadrupole moment Q of −132 mb (Stone, IAEA, INDC(NDS)-0833, 2021).", "The isomer shift is against CaSnO₃ or SnO₂, from the density at the nucleus by a straight line that is fitted to the measured shifts of 27 sites. How well it ranks similar crystals hasn't been tested.", "Spin–orbit coupling is left out, which can move the gradients at and beside Sn. In our tests it moved some heavy elements' by next to nothing, and Bi's in Bi₂Se₃ by over half.", "The remaining notes are on the crystal's structure and ground state.", "The gap in r²SCAN+rVV10 is typically 20 to 30% too narrow, by our tests."], "values": {"sites": {"Sn": {"isomer_shift_mm_per_s": 1.6, "quadrupole_splitting_mm_per_s": 0.5, "Vzz_1e21_V_per_m2": -5.98, "asymmetry": 0.24, "Vzz_axis": "at 15° to its shortest bond (to Se)"}}}, "structure": {"cell": {"a": 10.876, "b": 10.957, "c": 6.569}, "sites": [["Sr", "4a", 0, 0, 0], ["Zn", "4b", 0.25, 0.1503, 0.4306], ["Sn", "4b", 0.25, 0.2791, 0.9977], ["Se", "4b", 0.25, 0.0852, 0.7785], ["Se", "4b", 0.25, 0.4486, 0.7447], ["Se", "8c", 0.075, 0.2516, 0.2522]], "relaxed_in": "r²SCAN+rVV10", "starting_structure": "a calculated one, made by putting other elements into a structure from the Materials Project or the Crystallography Open Database and relaxing it with the learned potential PET-OMat"}, "ground_state": {"method": "r²SCAN+rVV10", "program": "dft", "energy_above_hull_meV_per_atom": 12, "magnetic_order": "none"}, "notes_on_the_results": {"notes": ["By Löwdin's projections, Sn's valence shell holds 1.25 s and 2.06 p electrons, of which the p orbital along the axis of Vzz holds 0.71 electrons, and the two across it 0.68 each on average. These counts move charge from anions to cations, so they compare only between sites with like neighbours, and to about 0.03 electron. In our tests an imbalance of under 0.2 electron followed the gradient poorly. In a few test crystals an s electron was worth about +3.6 mm/s of shift, and a p electron −0.4."]}, "run_times": {"this_property": ["r²SCAN+rVV10 single point with electric field gradients (14 atoms, 108 k-points): 55 s on 4 vCPUs (AMD EPYC).", "r²SCAN+rVV10 single point (14 atoms, 108 k-points): 57 s on 4 vCPUs (AMD EPYC).", "Together these used 7.5 vCPU-minutes."]}}